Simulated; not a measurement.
{"molecule": "Ni(acac)", "what": "The cross section and rate for the ionisation of (acetylacetonato)nickel by electrons, with its polarisability, in the gas", "formula": "C5H7NiO2", "ligands": {"acac": "acetylacetonato"}, "about": "Each species is calculated as one molecule in vacuum, in its lowest form found. Molecules are chosen to fill series, and some have never been made.", "series": ["The ions of M(acac), in the gas", "The ions of NiX, in the gas"], "method": {"structure": "The lowest form found of the neutral, a doublet, from starts that the learned potential OrbMol-v2 proposed. It was relaxed in ωB97X-D3(BJ), in PySCF.", "cross_section": "The binary-encounter-Bethe (BEB) model of Kim and Rudd (Phys. Rev. A 50, 3954), a formula with no fitted constant, on the binding and kinetic energies of Hartree–Fock orbitals from PySCF 2.15.1. Those are in def2-TZVP. The highest level is moved to ωB97M-V's vertical ionisation energy, as is any that lies above that, and the others keep Hartree–Fock's energies, which are often too deep. The rates depend strongly on those levels, so they're rougher than the peak. It's the total over all the ions that a collision gives, but leaves out excitation followed by autoionisation. Orbitals of like energies are listed together. Atoms beyond Ne have that basis uncontracted, and SBKJC core potentials, after Huo and Kim (Chem. Phys. Lett. 319, 576). Ionisation from those cores is left out.", "on_G₀W₀'s_levels": "The same sum, on ωB97X-D3(BJ)'s orbitals in that basis, with their binding energies from PySCF's G₀W₀ (density-fitted, by analytic continuation), and with no level moved. Each estimates a band of the photoelectron spectrum, without spin–orbit coupling, though beyond about 20 eV a real band often breaks up into satellites. Levels that DFT puts deeper than 40 eV only keep DFT's energies, and are marked so. A level's make-up is Löwdin's, in the free atoms' orbitals. Each spin has levels of its own, which only roughly stand for the ion's multiplets.", "dipole_and_polarisability": "ωB97M-V without its VV10 term, in PySCF, with all electrons in x2c-TZVPPall and diffuse functions. The polarisability is the electronic part alone, from the dipole in small static fields."}, "checks_against_measurements": ["On 1 measured peak cross section of a transition metal's compound, BEB on Hartree–Fock's levels is off by 0.30 Å² (2.0%), but that is too few to judge. BEB on G₀W₀'s levels is off by 9.7%.", "The rates, and the cross sections away from the peak, aren't checked.", "On 23 measured first photoelectron bands of transition metals' compounds (mostly closed shells), G₀W₀ is off by a mean of 0.25 eV (2.6%) and at most 0.7 eV, which passes the limit of 5% that was set beforehand. Their deeper levels aren't checked.", "On 16 measured polarisabilities (of hydrides, halides, three metallocenes and OsO4), ωB97M-V is off by a mean of 0.31 Å³ (3.6%), which passes the limit of 6% that was set beforehand, as do its trends. It had no case like this one, so this counts as unchecked."], "doubts": ["Some of these results are doubtful; see the notes after them."], "vertical_ionisation_energy_eV": {"ωB97M-V": 7.36, "PBE0-D3(BJ)": 7.25, "r²SCAN-D4": 7.22, "B2GP-PLYP-D3(BJ)": 7.85}, "Hartree–Fock_orbitals_[binding_eV,kinetic_eV,electrons]": [[6.1, 17.8, 1, "moved to the ionisation energy"], [9.6, 37.7, 2], [11.8, 72.4, 1], [12.4, 58.4, 1], [13.4, 57.7, 2], [13.9, 71.6, 1], [14.1, 57.4, 1], [14.5, 60.2, 1], [14.6, 45.0, 1], [15.0, 37.7, 1], [15.2, 32.6, 1], [15.3, 98.5, 1], [15.4, 55.9, 1], [15.6, 30.6, 2], [16.2, 68.8, 1], [16.4, 37.7, 1], [16.4, 163.4, 2], [16.8, 49.5, 3], [17.3, 83.9, 1], [17.4, 178.6, 1], [17.9, 140.6, 1], [18.1, 99.5, 1], [18.6, 48.0, 1], [18.8, 119.9, 1], [18.9, 230.5, 2], [19.1, 50.5, 1], [19.6, 184.0, 1], [20.7, 59.8, 1], [21.1, 170.2, 1], [21.4, 130.4, 1], [22.4, 47.2, 1], [22.4, 60.7, 1], [26.3, 37.6, 2], [27.9, 40.5, 2], [29.3, 44.5, 2], [38.0, 70.3, 4], [85.8, 125.5, 3], [92.8, 127.5, 3], [132.4, 66.2, 1], [138.2, 66.8, 1], [307.0, 435.9, 10], [559.5, 794.4, 4]], "BEB_cross_section_Å²": {"8 eV": 0.123, "10 eV": 0.564, "12 eV": 1.17, "15 eV": 2.18, "20 eV": 4.83, "30 eV": 9.39, "50 eV": 13.8, "70 eV": 15.2, "100 eV": 15.4, "200 eV": 13.1, "500 eV": 8.24, "1000 eV": 5.17}, "its_peak": {"eV": 88, "Å²": 15.4}, "BEB_rate_coefficient_for_Maxwellian_electrons_m³_per_s": {"kT = 2 eV": {"value": 6.7e-16, "with_the_methods'_highest_and_lowest_ionisation_energies": [5.3e-16, 7.3e-16]}, "kT = 3 eV": {"value": 3.8e-15, "with_the_methods'_highest_and_lowest_ionisation_energies": [3.3e-15, 4e-15]}, "kT = 5 eV": {"value": 2e-14, "with_the_methods'_highest_and_lowest_ionisation_energies": [1.9e-14, 2.1e-14]}, "kT = 10 eV": {"value": 9.8e-14, "with_the_methods'_highest_and_lowest_ionisation_energies": [9.5e-14, 9.9e-14]}}, "on_G₀W₀'s_levels": {"G₀W₀_levels_[binding_eV,kinetic_eV,electrons,make-up]": [[7.2, 193.2, 1, "84% Ni 3d"], [7.5, 215.7, 1, "91% Ni 3d"], [7.7, 158.7, 1, "59% Ni 3d, 20% C 2p"], [8.2, 209.1, 1, "87% Ni 3d"], [8.3, 80.7, 1, "47% C 2p, 32% O 2p"], [8.3, 150.5, 1, "45% O 2p, 41% Ni 3d"], [8.4, 221.7, 2, "91% Ni 3d"], [8.6, 106.9, 1, "43% C 2p, 37% Ni 3d"], [8.9, 189.1, 1, "79% Ni 3d"], [9.0, 225.9, 1, "92% Ni 3d"], [10.2, 66.0, 1, "58% O 2p, 32% C 2p"], [11.1, 67.4, 2, "64% O 2p"], [11.1, 133.6, 1, "45% Ni 3d, 32% C 2p"], [12.4, 56.5, 2, "53% O 2p, 26% C 2p"], [13.0, 41.8, 2, "42% C 2p, 33% O 2p"], [13.6, 35.4, 1, "56% C 2p, 32% H 1s"], [13.7, 44.3, 3, "49% C 2p, 25% H 1s"], [14.2, 32.3, 2, "54% C 2p, 34% H 1s"], [14.5, 49.1, 2, "45% C 2p, 42% O 2p"], [15.0, 31.8, 4, "58% C 2p"], [16.0, 36.9, 2, "56% C 2p"], [16.3, 50.7, 1, "43% O 2p, 39% C 2p"], [16.4, 56.1, 1, "42% O 2p, 38% C 2p"], [17.5, 55.4, 2, "42% O 2p"], [19.2, 47.3, 2, "40% C 2p, 27% C 2s"], [22.4, 38.6, 2, "44% C 2s, 30% C 2p"], [23.8, 41.0, 2, "48% C 2s, 22% C 2p"], [24.5, 45.1, 2, "54% C 2s, 22% C 2p"], [31.3, 70.8, 4, "58% O 2s"], [71.5, 124.8, 4, "100% Ni 3p", "DFT's"], [73.4, 125.4, 2, "100% Ni 3p", "DFT's"], [113.0, 65.8, 2, "99% Ni 3s", "DFT's"], [280.3, 435.5, 10, "99% C 1s", "DFT's"], [522.7, 793.8, 4, "100% O 1s", "DFT's"]], "BEB_cross_section_Å²": {"8 eV": 0.0488, "10 eV": 0.595, "12 eV": 1.39, "15 eV": 3.09, "20 eV": 7.06, "30 eV": 13.0, "50 eV": 18.5, "70 eV": 20.2, "100 eV": 20.4, "200 eV": 17.4, "500 eV": 11.0, "1000 eV": 6.95}, "its_peak": {"eV": 88, "Å²": 20.5}, "BEB_rate_coefficient_for_Maxwellian_electrons_m³_per_s": {"kT = 2 eV": 7.8e-16, "kT = 3 eV": 4.9e-15, "kT = 5 eV": 2.8e-14, "kT = 10 eV": 1.4e-13}, "agreement": "Its first level, at 7.16 eV, is 3% below ωB97M-V's vertical ionisation energy without its spin–orbit shift. Its peak is 33% above that on Hartree–Fock's levels, and its rate at kT = 3 eV is 29% above theirs."}, "in_ωB97M-V": {"dipole_moment_D": 0.5, "mean_polarisability_Å³": 14.4}, "atoms_in_ωB97X-D3(BJ)_Å": "Ni 0.000 0.000 0.000; C 3.836 0.497 -1.356; C 2.581 -0.083 -0.743; O 1.572 0.697 -0.753; C 2.623 -1.398 -0.225; C 1.584 -2.136 0.386; C 1.873 -3.541 0.864; O 0.388 -1.741 0.587; H 4.684 -0.199 -1.328; H 4.102 1.421 -0.819; H 3.627 0.777 -2.400; H 3.582 -1.910 -0.308; H 2.911 -3.847 0.679; H 1.190 -4.239 0.357; H 1.661 -3.603 1.943", "notes_on_the_results": {"doubts": ["Hartree–Fock settled in another electronic state than DFT's, so the sum on its levels is rougher than usual."]}, "run_times": ["ωB97X-D3(BJ) relaxations of a neutral species, with its vibrations, and its single points in four functionals and with spin–orbit coupling, and its ions at that structure, its Hartree–Fock orbitals and its dipole in small fields, in PySCF (15 atoms): 1,727 s on 8 vCPUs (AMD EPYC).", "ωB97X-D3(BJ) single points of a neutral and its cation, with the neutral's Hartree–Fock orbitals and G0W0 levels, in PySCF (15 atoms): 320 s on 8 vCPUs (Intel Xeon)."]}